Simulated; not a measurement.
{"series": "surface segregation, as the cover changes (dopant: Sn; crystal: Si; face: (001)-2×1)", "what_changes": "the cover", "about": "These values are gathered from the members' own records, and the series may have further members that aren't given here. A pair of members is compared in the methods that have both. The methods disagree on it if two put it in opposite orders, each by more than any stated margin, and it's otherwise too close to tell if one is within that margin. Signs are counted likewise. A percentage is null where the mean size is within the margin. Agreement between methods doesn't show that they're right.", "quantities": [{"quantity": "the segregation energy from a deep layer to the lowest site in the outermost layer of the atoms that it replaces, with any cover left in place, in eV", "methods_and_checks": ["Plane-wave PAW DFT on slabs in the DFT code, with no zero-point terms. The structures were relaxed with r²SCAN+rVV10, and any other method is a single point on those. This sort of step missed our check against measurements. Against 6 measured segregation enthalpies on Si(001) and Ge(001), r²SCAN+rVV10 was off by 0.29 eV on average (53% of their mean size), and too low in 4. On the same structures the error was 0.30 eV (53%) in HSE06-D3(BJ), 0.26 eV (47%) in rev-vdW-DF2, 0.28 eV (51%) in RPBE. Of 9 differences over 0.3 eV between those cases, r²SCAN+rVV10 had the right sign in 8, and was off by 0.39 eV (72%) on average. The references are all one laboratory's, from growth that may not have reached equilibrium, and no compound was checked. RPBE has no dispersion term, so can put a state that dispersion binds, as it does a large adsorbed molecule, far too high. The methods' agreement is therefore also counted without it. "], "members": [{"member": "Br", "r²SCAN+rVV10": -0.26, "HSE06-D3(BJ)": -0.21, "rev-vdW-DF2": -0.28, "RPBE": -0.3, "ωB97M-V": -0.17}, {"member": "Cl", "r²SCAN+rVV10": -0.1, "HSE06-D3(BJ)": -0.05, "rev-vdW-DF2": -0.12, "RPBE": -0.15, "ωB97M-V": -0.01}, {"member": "none", "r²SCAN+rVV10": -0.99, "HSE06-D3(BJ)": -0.91, "rev-vdW-DF2": -1.08, "RPBE": -1.1}], "agreement": {"margin": 0.03, "all methods but RPBE": {"on_each_member's_sign": {"agree": 2, "disagree": 0, "too_close_to_tell": 1}, "on_each_pair's_order": {"agree": 3, "disagree": 0}}, "all methods": {"on_each_member's_sign": {"agree": 2, "disagree": 0, "too_close_to_tell": 1}, "on_each_pair's_order": {"agree": 3, "disagree": 0}}, "HSE06-D3(BJ) against r²SCAN+rVV10": {"on_each_member's_sign": {"agree": 3, "disagree": 0}, "on_each_pair's_order": {"agree": 3, "disagree": 0}, "mean_difference": 0.06, "mean_absolute_difference_as_percent_of_the_mean_size": 13.3, "mean_absolute_difference_in_changes_between_members_as_percent_of_their_mean_size": 3.4}, "rev-vdW-DF2 against r²SCAN+rVV10": {"on_each_member's_sign": {"agree": 3, "disagree": 0}, "on_each_pair's_order": {"agree": 3, "disagree": 0}, "mean_difference": -0.0433, "mean_absolute_difference_as_percent_of_the_mean_size": 9.6, "mean_absolute_difference_in_changes_between_members_as_percent_of_their_mean_size": 7.9}, "ωB97M-V against r²SCAN+rVV10": {"on_each_member's_sign": {"agree": 1, "disagree": 0, "too_close_to_tell": 1}, "on_each_pair's_order": {"agree": 1, "disagree": 0}, "mean_difference": 0.09, "mean_absolute_difference_as_percent_of_the_mean_size": 50.0, "mean_absolute_difference_in_changes_between_members_as_percent_of_their_mean_size": 0.0}, "RPBE against r²SCAN+rVV10": {"on_each_member's_sign": {"agree": 3, "disagree": 0}, "on_each_pair's_order": {"agree": 3, "disagree": 0}, "mean_difference": -0.0667, "mean_absolute_difference_as_percent_of_the_mean_size": 14.8, "mean_absolute_difference_in_changes_between_members_as_percent_of_their_mean_size": 7.9}}}, {"quantity": "the segregation energy from a deep layer to the lowest site in the second outermost layer of the atoms that it replaces, with any cover left in place, in eV", "methods_and_checks": ["Plane-wave PAW DFT on slabs in the DFT code, with no zero-point terms. The structures were relaxed with r²SCAN+rVV10, and any other method is a single point on those. This sort of step missed our check against measurements. Against 6 measured segregation enthalpies on Si(001) and Ge(001), r²SCAN+rVV10 was off by 0.29 eV on average (53% of their mean size), and too low in 4. On the same structures the error was 0.30 eV (53%) in HSE06-D3(BJ), 0.26 eV (47%) in rev-vdW-DF2, 0.28 eV (51%) in RPBE. Of 9 differences over 0.3 eV between those cases, r²SCAN+rVV10 had the right sign in 8, and was off by 0.39 eV (72%) on average. The references are all one laboratory's, from growth that may not have reached equilibrium, and no compound was checked. RPBE has no dispersion term, so can put a state that dispersion binds, as it does a large adsorbed molecule, far too high. The methods' agreement is therefore also counted without it. "], "members": [{"member": "Br", "r²SCAN+rVV10": -0.1, "HSE06-D3(BJ)": -0.08, "rev-vdW-DF2": -0.11, "RPBE": -0.09, "ωB97M-V": -0.09}, {"member": "Cl", "r²SCAN+rVV10": -0.11, "HSE06-D3(BJ)": -0.09, "rev-vdW-DF2": -0.12, "RPBE": -0.09, "ωB97M-V": -0.1}, {"member": "none", "r²SCAN+rVV10": -0.3, "HSE06-D3(BJ)": -0.26, "rev-vdW-DF2": -0.34, "RPBE": -0.34}], "agreement": {"margin": 0.03, "all methods but RPBE": {"on_each_member's_sign": {"agree": 3, "disagree": 0}, "on_each_pair's_order": {"agree": 2, "disagree": 0, "too_close_to_tell": 1}}, "all methods": {"on_each_member's_sign": {"agree": 3, "disagree": 0}, "on_each_pair's_order": {"agree": 2, "disagree": 0, "too_close_to_tell": 1}}, "HSE06-D3(BJ) against r²SCAN+rVV10": {"on_each_member's_sign": {"agree": 3, "disagree": 0}, "on_each_pair's_order": {"agree": 2, "disagree": 0, "too_close_to_tell": 1}, "mean_difference": 0.0267, "mean_absolute_difference_as_percent_of_the_mean_size": 15.7, "mean_absolute_difference_in_changes_between_members_as_percent_of_their_mean_size": 10.0}, "rev-vdW-DF2 against r²SCAN+rVV10": {"on_each_member's_sign": {"agree": 3, "disagree": 0}, "on_each_pair's_order": {"agree": 2, "disagree": 0, "too_close_to_tell": 1}, "mean_difference": -0.02, "mean_absolute_difference_as_percent_of_the_mean_size": 11.8, "mean_absolute_difference_in_changes_between_members_as_percent_of_their_mean_size": 15.0}, "ωB97M-V against r²SCAN+rVV10": {"on_each_member's_sign": {"agree": 2, "disagree": 0}, "on_each_pair's_order": {"agree": 0, "disagree": 0, "too_close_to_tell": 1}, "mean_difference": 0.01, "mean_absolute_difference_as_percent_of_the_mean_size": 9.5, "mean_absolute_difference_in_changes_between_members_as_percent_of_their_mean_size": null}, "RPBE against r²SCAN+rVV10": {"on_each_member's_sign": {"agree": 3, "disagree": 0}, "on_each_pair's_order": {"agree": 2, "disagree": 0, "too_close_to_tell": 1}, "mean_difference": -0.00333, "mean_absolute_difference_as_percent_of_the_mean_size": 13.7, "mean_absolute_difference_in_changes_between_members_as_percent_of_their_mean_size": 30.0}}}]}